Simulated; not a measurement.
{"material": "amorphous Ti₀.₇Sr₀.₃O₁.₂₄N₀.₃₁ on 4H-SiC", "family": "amorphous insulators on GaN and silicon carbide", "design": {"channel": "4H-SiC", "host": "Ti", "guest": "Sr", "share": 0.3, "nitrogen": 0.2}, "what": "one cell of amorphous Ti₀.₇Sr₀.₃O₁.₂₄N₀.₃₁", "formula": "Sr12Ti28N12O50", "method": "Quenched from the melt with the learned potential PET-MAD, which also gave the vibrations, and relaxed with its cell in r²SCAN (our DFT code). The gap with vibrations is from one snapshot, so its difference from the gap at rest is noisy. A gap is at Γ. It passes over one filled level for every 20 anions, and up to as many empty ones that are spread over fewer than ten atoms. The optical permittivity is from r²SCAN in VASP.", "check_against_measurements": {"summary": "Barriers for holes were compared with 18 photoemission values from three groups, mostly of simple oxides on GaN. A change of insulator within one group's values was 0.63 eV off, against 1.03 eV for predicting no change, but among the metal oxides alone it was hardly better than predicting no change. Barriers for electrons failed the same check (1.6 eV off, no better than no change), and oxynitrides, the interface's own dipole and the other properties are unchecked.", "properties": {"barrier for holes": {"bar": "missed, with an error in a change of 0.63 eV, where 0.5 was allowed and predicting no change gives 1.03", "least_change_taken_as_resolved": "0.65 eV"}}, "failed": {"barrier for electrons": "an error in a change of 1.63 eV, against a bar of 0.50 and 1.60 for predicting no change"}}, "known_limit": "Against 12 measured cases on GaN and SiC, ten of this method's conduction edges were within about 0.8 eV, as often high as low. MgO's was about 3 eV too low, and that of an oxide of Al and Ti 1.5 eV too high. So a change in the barrier for electrons between insulators was no better than predicting none.", "caveats": ["By our own rule, a cell is partly crystallised if its cations' strongest Bragg peak is over half a perfect crystal's. Glassy ones have 0.15 to 0.4 of it, and some lie between.", "The hybrid's gaps of these glasses can miss those of real films by about 2 eV either way. Silica's is 9.9 eV against a measured 8.9 (Afanas'ev and Stesmans, 2000), and MgO's barriers on GaN are 2.3 eV for holes and 0.1 for electrons, against a measured 1.2 and 2.8 (Supardan and colleagues, 2019)."], "quench_ps": 13.8, "partly_crystallised": false, "gap_ev": {"r2scan": 2.696, "hse06": 3.652, "dielectric_dependent_pbe0": 4.208, "dielectric_dependent_pbe0_with_vibrations": 3.997}, "cations": {"Sr": {"anions_around": 6.5, "median_bond_angstrom": 2.545}, "Ti": {"anions_around": 5.214, "median_bond_angstrom": 1.938}}, "largest_force_left_ev_angstrom": 0.029, "structure_from_learned_potential": {"lattice_angstrom": [[11.348, 0.0, 0.0], [0.0, 11.348, 0.0], [0.0, 0.0, 11.348]], "sites_fractional": [["O", 0.5816, 0.5477, 0.3006], ["O", 0.9405, 0.413, 0.8676], ["Ti", 0.6216, 0.4699, 0.9232], ["O", 0.8232, 0.185, 0.3283], ["Ti", 0.7756, 0.39, 0.5983], ["Ti", 0.0927, 0.8289, 0.3574], ["N", 0.9327, 0.4865, 0.2013], ["Ti", 0.2199, 0.437, 0.0748], ["O", 0.1702, 0.014, 0.7827], ["N", 0.1944, 0.5427, 0.2016], ["Sr", 0.2006, 0.1438, 0.6255], ["O", 0.3059, 0.9612, 0.5383], ["Ti", 0.3561, 0.7982, 0.5066], ["O", 0.7095, 0.7076, 0.6716], ["N", 0.3403, 0.3198, 0.1278], ["Sr", 0.7834, 0.05, 0.8861], ["Sr", 0.7649, 0.113, 0.541], ["Ti", 0.0818, 0.0232, 0.9075], ["N", 0.4384, 0.7862, 0.0096], ["Ti", 0.0517, 0.6154, 0.1975], ["O", 0.5471, 0.8528, 0.7734], ["Ti", 0.9061, 0.5401, 0.4292], ["Ti", 0.9251, 0.4066, 0.0468], ["Sr", 0.1159, 0.6453, 0.6003], ["O", 0.2899, 0.5202, 0.9667], ["O", 0.3764, 0.0779, 0.171], ["O", 0.126, 0.312, 0.7245], ["O", 0.5075, 0.0749, 0.4514], ["N", 0.7117, 0.918, 0.4617], ["N", 0.4005, 0.1184, 0.9459], ["Ti", 0.3227, 0.0287, 0.3948], ["N", 0.5991, 0.2073, 0.0628], ["O", 0.7053, 0.7655, 0.0391], ["Sr", 0.3327, 0.8761, 0.8059], ["N", 0.8522, 0.2813, 0.1237], ["O", 0.0971, 0.7901, 0.2027], ["O", 0.1536, 0.078, 0.0499], ["O", 0.7618, 0.953, 0.6944], ["O", 0.0564, 0.2427, 0.2748], ["N", 0.6212, 0.7904, 0.2767], ["Ti", 0.7379, 0.1824, 0.1835], ["Ti", 0.2953, 0.1663, 0.0639], ["Sr", 0.304, 0.4224, 0.7795], ["Sr", 0.2128, 0.3679, 0.3607], ["O", 0.5133, 0.3599, 0.8669], ["O", 0.53, 0.8062, 0.5153], ["O", 0.0063, 0.6632, 0.3703], ["Ti", 0.9812, 0.2904, 0.7781], ["O", 0.0858, 0.3601, 0.033], ["Ti", 0.9263, 0.3228, 0.2914], ["Ti", 0.4964, 0.2039, 0.8139], ["O", 0.9986, 0.6471, 0.0367], ["O", 0.4394, 0.3858, 0.4414], ["O", 0.6298, 0.1465, 0.7763], ["O", 0.795, 0.0435, 0.1152], ["O", 0.1809, 0.8507, 0.9542], ["O", 0.2046, 0.7614, 0.4428], ["O", 0.9611, 0.895, 0.427], ["Ti", 0.6532, 0.8576, 0.6462], ["Sr", 0.8593, 0.6013, 0.8124], ["O", 0.6005, 0.5434, 0.5254], ["O", 0.8432, 0.8496, 0.2225], ["O", 0.402, 0.8936, 0.3382], ["Sr", 0.7439, 0.6012, 0.1676], ["O", 0.6027, 0.3029, 0.2686], ["O", 0.5929, 0.6177, 0.8668], ["Ti", 0.5967, 0.6784, 0.3959], ["O", 0.7835, 0.4227, 0.4116], ["Sr", 0.9905, 0.0501, 0.212], ["Ti", 0.6148, 0.4001, 0.404], ["O", 0.1769, 0.9784, 0.3284], ["Ti", 0.5176, 0.0664, 0.0654], ["O", 0.6155, 0.957, 0.9947], ["O", 0.0443, 0.7059, 0.7937], ["O", 0.3143, 0.7393, 0.6413], ["O", 0.3083, 0.1865, 0.4391], ["Ti", 0.4677, 0.2259, 0.5222], ["O", 0.6972, 0.4621, 0.737], ["N", 0.6324, 0.2962, 0.5316], ["Ti", 0.5698, 0.9343, 0.3697], ["O", 0.2544, 0.4893, 0.5513], ["Ti", 0.6032, 0.584, 0.6872], ["O", 0.9611, 0.9104, 0.9308], ["O", 0.009, 0.4177, 0.4151], ["O", 0.4454, 0.5476, 0.6831], ["O", 0.4111, 0.6494, 0.4178], ["O", 0.6007, 0.0148, 0.2227], ["Ti", 0.8166, 0.8244, 0.3818], ["Ti", 0.5706, 0.7915, 0.934], ["Ti", 0.5116, 0.3274, 0.1331], ["Sr", 0.2773, 0.8874, 0.1381], ["O", 0.7693, 0.4825, 0.9856], ["Sr", 0.4149, 0.6211, 0.1599], ["O", 0.8929, 0.5347, 0.5888], ["O", 0.9805, 0.146, 0.8631], ["N", 0.871, 0.2788, 0.6481], ["O", 0.5526, 0.4746, 0.0743], ["Ti", 0.403, 0.526, 0.5245], ["Ti", 0.7043, 0.8921, 0.1452], ["O", 0.7724, 0.6645, 0.4034], ["Ti", 0.0485, 0.7688, 0.9371], ["N", 0.4078, 0.2223, 0.671]]}, "structure_after_r2scan": {"lattice_angstrom": [[11.476, -0.157, 0.042], [-0.157, 11.575, -0.085], [0.042, -0.085, 10.951]], "sites_fractional": [["O", 0.5833, 0.5543, 0.2955], ["O", 0.9468, 0.4188, 0.8565], ["Ti", 0.6288, 0.4737, 0.9213], ["O", 0.8147, 0.194, 0.3317], ["Ti", 0.7573, 0.397, 0.5928], ["Ti", 0.093, 0.8248, 0.3591], ["N", 0.9342, 0.4834, 0.202], ["Ti", 0.2221, 0.4245, 0.0751], ["O", 0.1689, 0.0031, 0.7911], ["N", 0.1971, 0.5314, 0.2045], ["Sr", 0.1972, 0.1285, 0.6273], ["O", 0.3109, 0.9606, 0.5414], ["Ti", 0.3596, 0.7999, 0.5037], ["O", 0.7128, 0.7127, 0.6754], ["N", 0.3447, 0.3074, 0.114], ["Sr", 0.7716, 0.082, 0.8885], ["Sr", 0.7357, 0.1234, 0.5514], ["Ti", 0.0702, 0.0392, 0.9054], ["N", 0.4516, 0.7957, 0.0227], ["Ti", 0.058, 0.607, 0.1986], ["O", 0.545, 0.8457, 0.7731], ["Ti", 0.9018, 0.5401, 0.4286], ["Ti", 0.9287, 0.4083, 0.0424], ["Sr", 0.1174, 0.6529, 0.6004], ["O", 0.2977, 0.5071, 0.9668], ["O", 0.3771, 0.0679, 0.1795], ["O", 0.1162, 0.3083, 0.6903], ["O", 0.5099, 0.0818, 0.4549], ["N", 0.7135, 0.9244, 0.4736], ["N", 0.4014, 0.1024, 0.9422], ["Ti", 0.3278, 0.0278, 0.3923], ["N", 0.6048, 0.1867, 0.055], ["O", 0.7184, 0.7714, 0.0384], ["Sr", 0.3365, 0.8762, 0.8121], ["N", 0.8507, 0.2826, 0.1153], ["O", 0.0951, 0.7813, 0.1997], ["O", 0.1525, 0.0803, 0.0489], ["O", 0.7645, 0.9559, 0.7129], ["O", 0.0511, 0.2421, 0.278], ["N", 0.6333, 0.7979, 0.2812], ["Ti", 0.7374, 0.1831, 0.1796], ["Ti", 0.3012, 0.1512, 0.0667], ["Sr", 0.2893, 0.418, 0.7693], ["Sr", 0.2021, 0.3651, 0.3789], ["O", 0.524, 0.3418, 0.899], ["O", 0.5321, 0.8105, 0.5156], ["O", 0.015, 0.6514, 0.373], ["Ti", 0.9751, 0.2972, 0.7591], ["O", 0.0862, 0.3589, 0.0242], ["Ti", 0.9236, 0.3211, 0.2935], ["Ti", 0.4903, 0.1983, 0.8159], ["O", 0.9969, 0.638, 0.0352], ["O", 0.4333, 0.393, 0.4377], ["O", 0.6139, 0.1382, 0.7561], ["O", 0.801, 0.0486, 0.1144], ["O", 0.2022, 0.8001, 0.9602], ["O", 0.2105, 0.7615, 0.4357], ["O", 0.9649, 0.8733, 0.4471], ["Ti", 0.6617, 0.8601, 0.652], ["Sr", 0.8609, 0.6055, 0.8111], ["O", 0.5961, 0.5549, 0.5268], ["O", 0.8533, 0.8668, 0.2306], ["O", 0.4079, 0.8938, 0.3399], ["Sr", 0.7531, 0.6088, 0.1655], ["O", 0.5943, 0.3102, 0.2496], ["O", 0.5949, 0.6219, 0.8771], ["Ti", 0.5976, 0.6813, 0.3976], ["O", 0.7707, 0.4323, 0.4044], ["Sr", 0.993, 0.0494, 0.2107], ["Ti", 0.6047, 0.4062, 0.3842], ["O", 0.1776, 0.9732, 0.3309], ["Ti", 0.5221, 0.0508, 0.0681], ["O", 0.6267, 0.9555, 0.9897], ["O", 0.0358, 0.7172, 0.793], ["O", 0.3165, 0.74, 0.6422], ["O", 0.3088, 0.1833, 0.4376], ["Ti", 0.4626, 0.232, 0.5204], ["O", 0.6836, 0.4689, 0.7394], ["N", 0.6198, 0.3087, 0.5266], ["Ti", 0.573, 0.9341, 0.3764], ["O", 0.2531, 0.4985, 0.5545], ["Ti", 0.5981, 0.595, 0.6936], ["O", 0.9817, 0.9168, 0.9565], ["O", 0.9961, 0.414, 0.422], ["O", 0.4429, 0.5464, 0.6911], ["O", 0.4151, 0.6528, 0.414], ["O", 0.6059, 0.0123, 0.2244], ["Ti", 0.8157, 0.8297, 0.3903], ["Ti", 0.5791, 0.7953, 0.9366], ["Ti", 0.511, 0.3206, 0.0938], ["Sr", 0.2811, 0.8748, 0.1436], ["O", 0.7733, 0.484, 0.9824], ["Sr", 0.4145, 0.6133, 0.1454], ["O", 0.8828, 0.5382, 0.5913], ["O", 0.9764, 0.1536, 0.8446], ["N", 0.8489, 0.2876, 0.6464], ["O", 0.5582, 0.4756, 0.0758], ["Ti", 0.4028, 0.532, 0.5247], ["Ti", 0.7156, 0.8966, 0.1461], ["O", 0.7762, 0.6712, 0.4039], ["Ti", 0.0545, 0.7673, 0.9463], ["N", 0.3986, 0.2317, 0.677]]}, "run_times": ["r²SCAN and HSE06 on the channel's crystal in our DFT code (8 atoms): 8 s on 16 vCPUs (Intel Xeon).", "melt, quench and vibrations of the glass with PET-MAD, 6 runs (102 atoms): 1,636 to 1,842 s each on 4 vCPUs (AMD EPYC).", "r²SCAN relaxation of the glass in our DFT code, 6 runs (102 atoms): 152 to 692 s each on 16 vCPUs (AMD EPYC, Intel Xeon).", "levels of the glass in our DFT code, once with HSE06 and twice with dielectric-dependent PBE0, 6 runs (102 atoms): 375 to 669 s each on 16 vCPUs (Intel Xeon).", "melt and quench of the insulator on the channel with PET-MAD, 10 runs (281 atoms): 1,233 to 2,043 s each on 16 vCPUs (AMD EPYC).", "r²SCAN relaxation of the stack in our DFT code, 10 runs (377 atoms): 285 to 644 s each on 16 vCPUs (AMD EPYC, Intel Xeon)."]}